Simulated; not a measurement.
{"film": "amorphous LaAlO₃", "guest": "Ru", "charge": "+2", "method": "Plane-wave PAW DFT in our DFT code, at Γ, in fixed periodic cells with one added atom of the guest. Many starts were proposed by a learned potential, and r²SCAN found every structure here, with a cutoff of 330 eV, coarse grids and a held total spin. Energies are single points at those structures, with a free spin and the program's search for lower electronic states, in r²SCAN, r²SCAN+rVV10 and PBEsol at 570 eV, and in HSE06 and DD-PBE0 at 510 eV. (The cutoffs are smooth, and the program's warnings quote their upper ends, 10% higher.) Another method may prefer another site, spin or path than r²SCAN's. DD-PBE0 is PBE0 with 1/ε∞ of exact exchange, here 0.29. A full shell with a wide gap was tested for a magnetic state only in r²SCAN. There is no spin–orbit coupling, and no thermal or zero-point term. A cell's highest filled and lowest empty Kohn–Sham levels are given where they lie at the guest, shifted for its images, which can put them outside the gap.", "cells": "The film is modelled by 6 periodic cells, with no surface, which were chosen from 8 for a low energy and a wide gap. First the learned potential PET-MAD-S 1.6 quenched them from the melt at a median rate of about 60 K/ps, with springs to keep hot anions from pairing. r²SCAN, in an earlier build of our DFT code, then aged each by keeping whichever of over 100 local disturbances lowered it, and r²SCAN+rVV10 relaxed it to zero stress. This record uses 2 of them.", "check_against_measurements": "This film and charge haven't been checked. In the method's main check, which it missed, singly charged ions' barriers in SiO₂ and As₂Se₃ were about a quarter too low. Six looser comparisons were from 56% too low to 31% too high, and four disputed or doubtful measurements were missed by factors of 2 to 9.", "known_errors": "Cells' barriers scatter by a median 21% of their mean. A missed chain leaves a barrier too high, and a missed site too low. Searched twice as hard from another seed, 11 barriers under 2.8 eV moved by a mean of 7% (37% at worst). Higher ones are usually too high: 11 moved by a mean of 12% (39% at worst), mostly downwards. The RPA, at r²SCAN's structures, differed from 113 full shells' barriers by a mean of 4%, and VASP's r²SCAN from 14 barriers by 1%. In cells four times as large, 9 barriers at charge +1 moved by a mean of 1.4%, and 3 other saddles weren't found again. Real films have rarer and deeper traps, and other defects, than a few small cells do.", "film_alone": {"atoms_in_a_cell": {"Al": 21, "La": 21, "O": 63}, "density_g_per_cm3": 4.99, "r²SCAN_permittivity_at_Γ_as_a_median_of_three_cells": {"static": 16.14, "optical": 3.48}, "gap_at_Γ_eV": {"r²SCAN": 4.15, "r²SCAN+rVV10": 4.06, "PBEsol": 3.61, "HSE06": 5.2, "DD-PBE0": 6.3}}, "definitions": "A cell's barrier is the highest top on the lowest chain of hops found that takes the guest from its lowest site to a site at least 10 Å away, and counts from the lowest site. The search, in r²SCAN, pulled the guest from the low sites in many directions, ran elastic bands between some of them, converged the saddles that mattered, and relaxed to both sides of each. The other methods were run only at the first site and r²SCAN's one or two highest tops, so they can miss their own highest. It's that atom's own barrier, with no field and no other defect. The charge is the whole cell's, and the barrier has no correction for its images. The film's strain energy is that of its atoms as they stand, with the guest taken away, over the untouched film. Its lasting change compares the last site with the first, each emptied and relaxed. Two of the film's atoms count as bonded up to 0.33 Å over their covalent radii's sum, unless both are Si, Ge, B or P and they share two or more N, O or C neighbours. A bond is listed as broken or made only if their distance also changes by over 0.5 Å, and a metal's contacts with metals, Si or Ge aren't listed.", "this_charge's_mean_energy_over_the_stablest_at_mid-gap_eV": {"r²SCAN": 0.0, "HSE06": 0.0}, "mean_barrier_eV": {"r²SCAN": 2.98, "r²SCAN+rVV10": 3.0, "PBEsol": 2.48, "HSE06": 3.04, "DD-PBE0": 3.15}, "methods_spread_percent_of_r²SCAN's": 22, "methods_agree_on_the_cells'_order": true, "rates": {"about": "log₁₀ of the rate a second of such a move, from each method's mean barrier, with an assumed prefactor of 10¹³ a second, no field, and the film and the charge unchanged. An error of 0.2 eV is 1.5 powers of ten at 400 °C.", "100 °C": {"r²SCAN": -27.2, "r²SCAN+rVV10": -27.5, "PBEsol": -20.5, "HSE06": -28.1, "DD-PBE0": -29.5, "r²SCAN's_slowest_and_fastest_cells": [-29.7, -24.8]}, "400 °C": {"r²SCAN": -9.3, "r²SCAN+rVV10": -9.5, "PBEsol": -5.6, "HSE06": -9.8, "DD-PBE0": -10.6, "r²SCAN's_slowest_and_fastest_cells": [-10.7, -8.0]}}, "by_cell": {"cell 1": {"search": "13 paths that a learned potential proposed, 433 pulls and 21 bands met 245 sites and 62 converged saddles, in 20,231 force calls, of which the last 5,087 gained little or nothing. It had gone on from a lower site that was found after it first ended.", "barrier_eV": {"r²SCAN": 2.8, "r²SCAN+rVV10": 2.83, "PBEsol": 2.2, "HSE06": 2.81, "DD-PBE0": 2.9}, "r²SCAN": {"lowest_site": {"film's_bonds_changed": {"broken": {"Al–O": 1, "La–O": 9}, "made": {"La–O": 13}}, "neighbours_Å": "O 2.03, O 2.05, O 2.10, O 2.19, O 2.42", "guest's_Bader_charge_e": 1.1, "cell's_moment_μB": 2.0, "guest's_Hirshfeld_moment_μB": 1.62, "highest_filled_level": {"over_the_film's_valence_edge_eV": 1.51, "share_on_the_guest": 0.7}, "lowest_empty_level": {"over_the_film's_valence_edge_eV": 2.67, "share_on_the_guest": 0.72}, "film's_strain_energy_eV": 3.5, "atoms_within_3.6_Å_of_the_guest_xyz": "O 0.56 -0.81 1.78; O 0.05 -1.73 -1.10; O -0.36 1.78 1.06; O -0.35 0.97 -1.94; O -2.40 -0.18 -0.18; La -1.81 2.58 -0.56; La -1.59 -1.48 2.45; Al 2.19 -1.39 2.02; La -2.03 -0.70 -2.56; Al 1.05 1.82 -2.60; La 1.79 2.34 1.58; Al -0.89 -3.19 -0.75; O 1.62 2.80 -1.23"}, "highest_top": {"distance_from_the_lowest_site_Å": 9.5, "film's_bonds_changed_since_then": {"broken": {"La–O": 16}, "made": {"Al–O": 1, "La–O": 11}}, "neighbours_Å": "O 1.94, O 2.04, O 2.04, O 2.23, La 2.63, O 2.69", "guest's_Bader_charge_e": 1.05, "cell's_moment_μB": 2.0, "guest's_Hirshfeld_moment_μB": 1.46, "highest_filled_level": {"over_the_film's_valence_edge_eV": 0.9, "share_on_the_guest": 0.63}, "lowest_empty_level": {"over_the_film's_valence_edge_eV": 2.31, "share_on_the_guest": 0.62}, "film's_strain_energy_eV": 4.56, "atoms_within_3.6_Å_of_the_guest_xyz": "O -0.94 -0.37 -1.65; O 0.23 2.01 -0.23; O -0.02 -1.76 1.04; O 2.21 0.14 0.22; Al 1.92 1.65 -0.62; La -2.55 0.33 0.57; O -0.33 0.64 2.59; La 1.80 -0.40 2.61; La 1.00 -1.98 -2.53; O 2.14 1.66 -2.33"}, "hops": [{"top_eV": 2.18, "neighbours_at_the_top_Å": "O 1.91, O 1.94, O 2.06", "next_site_eV": 1.53, "neighbours_there_Å": "O 1.98, O 1.99, O 2.00, O 2.19", "guest_moves_Å": 1.6, "film's_largest_move_Å": 1.1}, {"top_eV": 2.79, "neighbours_at_the_top_Å": "O 2.00, O 2.02, O 2.09, O 2.17, O 2.24, La 2.84", "next_site_eV": 1.06, "neighbours_there_Å": "O 1.96, O 2.02, O 2.03, O 2.13, La 2.79", "guest_moves_Å": 1.7, "film's_largest_move_Å": 2.4, "lesser_sites_passed": 2}, {"top_eV": 2.19, "neighbours_at_the_top_Å": "O 1.92, O 1.96, O 2.00, O 2.52, La 2.80, La 2.85", "next_site_eV": 1.55, "neighbours_there_Å": "O 2.00, O 2.01, O 2.01, O 2.07, La 2.81", "guest_moves_Å": 3.0, "film's_largest_move_Å": 1.5, "lesser_sites_passed": 3}, {"top_eV": 2.16, "neighbours_at_the_top_Å": "O 1.89, O 1.93, O 2.02", "next_site_eV": 1.57, "neighbours_there_Å": "O 1.93, O 2.02, O 2.03, O 2.20", "guest_moves_Å": 1.3, "film's_largest_move_Å": 0.9}, {"top_eV": 2.12, "neighbours_at_the_top_Å": "O 1.90, O 1.97, O 2.06, La 3.07", "next_site_eV": 0.52, "neighbours_there_Å": "O 1.99, O 2.06, O 2.07, O 2.10", "guest_moves_Å": 0.8, "film's_largest_move_Å": 1.2}, {"top_eV": 2.8, "neighbours_at_the_top_Å": "O 1.94, O 2.04, O 2.04, O 2.23, La 2.63, O 2.69", "next_site_eV": 2.39, "neighbours_there_Å": "O 2.05, O 2.05, O 2.07, O 2.14, O 2.34, La 2.55", "guest_moves_Å": 3.4, "film's_largest_move_Å": 2.0, "lesser_sites_passed": 5}], "film's_bonds_changed_at_the_end": {"broken": {"La–O": 16}, "made": {"Al–O": 1, "La–O": 10}}, "lasting_change_in_the_film_eV": -0.44}}, "cell 2": {"search": "10 paths that a learned potential proposed, 312 pulls and 14 bands met 223 sites and 49 converged saddles, in 16,009 force calls, of which the last 4,884 gained little or nothing.", "barrier_eV": {"r²SCAN": 3.16, "r²SCAN+rVV10": 3.17, "PBEsol": 2.77, "HSE06": 3.26, "DD-PBE0": 3.39}, "r²SCAN": {"lowest_site": {"film's_bonds_changed": {"broken": {"Al–O": 2, "La–O": 9}, "made": {"Al–O": 3, "La–O": 12}}, "neighbours_Å": "O 1.97, O 2.00, O 2.01, O 2.08", "guest's_Bader_charge_e": 1.02, "cell's_moment_μB": 2.0, "guest's_Hirshfeld_moment_μB": 1.63, "highest_filled_level": {"over_the_film's_valence_edge_eV": 1.4, "share_on_the_guest": 0.68}, "lowest_empty_level": {"over_the_film's_valence_edge_eV": 2.65, "share_on_the_guest": 0.69}, "film's_strain_energy_eV": 3.25, "atoms_within_3.6_Å_of_the_guest_xyz": "O -0.83 1.41 1.09; O -0.96 -1.37 1.10; O 1.10 1.15 -1.22; O 0.85 -1.54 -1.11; Al 1.85 -0.32 -1.88; Al 0.25 -2.31 1.97; La -1.38 -2.59 -1.12; O -3.18 -0.32 -0.68; La -2.18 0.05 2.70; La -2.29 2.68 -0.17"}, "highest_top": {"distance_from_the_lowest_site_Å": 10.2, "film's_bonds_changed_since_then": {"broken": {"Al–O": 3, "La–O": 13}, "made": {"Al–O": 4, "La–O": 9}}, "neighbours_Å": "O 1.95, O 2.10, O 2.22, O 2.31, O 2.46, La 2.82", "guest's_Bader_charge_e": 0.98, "cell's_moment_μB": 2.0, "guest's_Hirshfeld_moment_μB": 1.56, "highest_filled_level": {"over_the_film's_valence_edge_eV": 0.58, "share_on_the_guest": 0.68}, "lowest_empty_level": {"over_the_film's_valence_edge_eV": 1.62, "share_on_the_guest": 0.7}, "film's_strain_energy_eV": 3.25, "atoms_within_3.6_Å_of_the_guest_xyz": "O 1.57 0.41 -1.08; O 0.50 1.47 1.41; O -0.45 -1.22 -1.80; O -1.15 -0.81 1.83; O 1.58 -1.88 -0.03; Al 1.40 -1.43 -1.77; Al -0.70 0.77 2.52; La -0.96 -2.65 0.16; Al -0.69 2.72 0.74; O -0.78 2.86 -0.96; La 0.26 1.52 -2.75; La 3.17 0.11 0.74; O -1.96 1.88 1.80; O -3.29 0.16 -0.40"}, "hops": [{"top_eV": 3.13, "neighbours_at_the_top_Å": "O 1.94, O 2.04, O 2.04, O 2.06, La 2.83, La 2.91", "next_site_eV": 1.26, "neighbours_there_Å": "O 1.92, O 1.96, O 2.10, O 2.19, La 2.86", "guest_moves_Å": 4.0, "film's_largest_move_Å": 2.8, "lesser_sites_passed": 7}, {"top_eV": 2.23, "neighbours_at_the_top_Å": "O 1.90, O 1.98, O 2.06, La 3.03, La 3.20", "next_site_eV": 1.15, "neighbours_there_Å": "O 1.91, O 1.98, O 2.09, O 2.10, O 2.60, La 2.71", "guest_moves_Å": 2.7, "film's_largest_move_Å": 3.0, "lesser_sites_passed": 5}, {"top_eV": 2.21, "neighbours_at_the_top_Å": "O 2.00, O 2.08, O 2.08, O 2.23, O 2.65", "next_site_eV": 1.4, "neighbours_there_Å": "O 1.99, O 2.02, O 2.05, O 2.10", "guest_moves_Å": 0.6, "film's_largest_move_Å": 2.8}, {"top_eV": 2.72, "neighbours_at_the_top_Å": "O 1.82, O 2.01, O 2.06, La 3.15", "next_site_eV": 1.54, "neighbours_there_Å": "O 1.84, O 2.09, O 2.10, O 2.14, Al 2.46, La 2.83", "guest_moves_Å": 2.5, "film's_largest_move_Å": 1.1, "lesser_sites_passed": 1}, {"top_eV": 3.02, "neighbours_at_the_top_Å": "O 1.89, O 2.10, O 2.26, O 2.46, La 2.80", "next_site_eV": 1.92, "neighbours_there_Å": "O 1.94, O 1.97, O 2.07, O 2.26", "guest_moves_Å": 2.5, "film's_largest_move_Å": 1.1, "lesser_sites_passed": 3}, {"top_eV": 3.16, "neighbours_at_the_top_Å": "O 1.95, O 2.10, O 2.22, O 2.31, O 2.46, La 2.82", "next_site_eV": 2.7, "neighbours_there_Å": "O 2.01, O 2.13, O 2.14, O 2.16, O 2.43, La 2.85, La 2.86", "guest_moves_Å": 1.9, "film's_largest_move_Å": 0.9}], "film's_bonds_changed_at_the_end": {"broken": {"Al–O": 3, "La–O": 12}, "made": {"Al–O": 4, "La–O": 9}}, "lasting_change_in_the_film_eV": -0.53}}}, "doubts": ["Some of these results are doubtful; see the notes after them."], "notes_on_the_results": {"doubts": ["In cell 1 the guest leaves the film damaged, so a lower way probably exists, which may be a collective one."]}, "run_times": ["further relaxations at one charge, in r²SCAN at the searches' cutoff, in our DFT code (106 atoms): 168 s on one H200.", "a stretch of the search for hops, in r²SCAN at the searches' cutoff, in our DFT code, 8 runs (106 atoms): 3,558 to 11,315 s each on 16 vCPUs (AMD EPYC, Intel Xeon, Intel Xeon 6975P-C).", "searches for saddles and their ends with a learned potential, and not DFT, 6 runs (106 atoms): 605 to 763 s each on one shared H100.", "saddles from proposed paths, in r²SCAN at the searches' cutoff, in our DFT code, 2 runs (106 atoms): 5,927 to 9,883 s each on 16 vCPUs (AMD EPYC, Intel Xeon).", "a stretch of the search for hops, in r²SCAN at the searches' cutoff, in our DFT code, 5 runs (106 atoms): 77 to 1,742 s each on one H100.", "bands that could complete a lower chain, in r²SCAN at the searches' cutoff, in our DFT code, 3 runs (106 atoms): 84 to 142 s each on one H100.", "relaxations of the film with the guest taken out, in r²SCAN at the searches' cutoff, in our DFT code, 3 runs (105 atoms): 410 to 471 s each on 4 vCPUs (AMD EPYC 9755, Intel Xeon).", "single points in r²SCAN, with the search for lower states, in our DFT code, 9 runs (105 to 106 atoms): 79 to 1,435 s each on 8 vCPUs (AMD EPYC 9755, Intel Xeon 6975P-C).", "saddles from proposed paths, in r²SCAN at the searches' cutoff, in our DFT code (106 atoms): 572 s on one H100.", "single points in r²SCAN, then r²SCAN+rVV10, then PBEsol, with the search for lower states, in our DFT code, 6 runs (106 atoms): 335 to 1,049 s each on 8 vCPUs (AMD EPYC, AMD EPYC 9755, Intel Xeon 6975P-C, Intel Xeon Platinum 8259CL).", "single points in HSE06, then DD-PBE0, with the search for lower states, in our DFT code, 6 runs (106 atoms): 51 to 89 s each on one H100.", "further relaxations at one charge, in r²SCAN at the searches' cutoff, in our DFT code (106 atoms): 5,936 s on 16 vCPUs (Intel Xeon)."]}